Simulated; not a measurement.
{"formula": "TiIrPdAl", "space_group": "I-4m2", "property": "electric field gradients and quadrupole couplings", "method": {"name": "r²SCAN", "program": "our DFT code", "known_error": "These runs use's own PAW data, which differ from the ground state's."}, "notes": ["The gradients are for atoms at rest. Vzz is the tensor's principal value of largest size. A coupling is the size of eQVzz/h, for the isotope's tabulated quadrupole moment Q (Stone, IAEA, INDC(NDS)-0833, 2021).", "Spin–orbit coupling is left out, which can move the gradients at and beside Ir. In our tests it moved some heavy elements' by next to nothing, and Bi's in Bi₂Se₃ by over half."], "caution": "Some of these results are doubtful; see the notes after them.", "structure": {"cell": {"a": 4.042, "c": 7.1}, "sites": [["Ti", "2a", 0, 0, 0], ["Ir", "2c", 0, 0.5, 0.25], ["Pd", "2d", 0, 0.5, 0.75], ["Al", "2b", 0, 0, 0.5]], "relaxed_in": "r²SCAN", "starting_structure": "a calculated one from the Alexandria database"}, "values": {"sites": {"Ti": {"Vzz_1e21_V_per_m2": -0.3, "asymmetry": 0.0, "isotope": "49Ti", "quadrupole_coupling_size_MHz": 1.76, "highest_NQR_line_MHz": 0.378}, "Ir": {"Vzz_1e21_V_per_m2": -10.9, "asymmetry": 0.0, "Vzz_axis": "along c", "isotope": "191Ir", "quadrupole_coupling_size_MHz": 215, "highest_NQR_line_MHz": 108}, "Pd": {"Vzz_1e21_V_per_m2": -0.98, "asymmetry": 0.0, "isotope": "105Pd", "quadrupole_coupling_size_MHz": 15.6, "highest_NQR_line_MHz": 4.67}, "Al": {"Vzz_1e21_V_per_m2": 0.52, "asymmetry": 0.0, "isotope": "27Al", "quadrupole_coupling_size_MHz": 1.84, "highest_NQR_line_MHz": 0.551}}}, "ground_state": {"method": "r²SCAN", "program": "our DFT code", "energy_above_hull_meV_per_atom": 27, "magnetic_order": "none"}, "notes_on_the_results": {"notes": ["By Löwdin's projections in our DFT code, Ir's d orbitals hold 8.09 electrons, and dxy + dx²−y² − (dxz + dyz)/2 − dz² is −0.02, with z along the axis of Vzz. These counts move charge from anions to cations, so they compare only between sites with like neighbours, and to about 0.03 electron. A positive imbalance makes Vzz more positive, but uneven p orbitals, which aren't counted, often outweigh it.", "The gradient at Pd is what is left of large parts that cancel. In our repeats of gradients over 0.3 × 10²¹ V/m² that passed our other checks, our DFT code's and VASP's sizes differed by over a quarter at 3 of 36 sites of Pd.", "The gradient at Ir is less sure than the known error says.", "At Ti, Pd and Al, a coarser mesh of k-points may change the gradient by up to a quarter, or by 0.04 × 10²¹ V/m² where it is small."]}, "run_times": {"this_property": ["Our DFT code, r²SCAN single point with electric field gradients (4 atoms, 18,000 k-points): 3.1 min on 4 vCPUs (Intel Xeon).", "Our DFT code, r²SCAN single point with electric field gradients on a coarser k-mesh as a check (4 atoms, 6,400 k-points): 21 s on 4 vCPUs (Intel Xeon).", "Our DFT code, r²SCAN single point (4 atoms, 3,888 k-points): 24 s on 4 vCPUs (Intel Xeon).", "Together these used 16 vCPU-minutes."]}}